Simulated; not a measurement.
{"formula": "BaHo2NiO5", "space_group": "Immm", "property": "band gap", "method": {"name": "HSE06, without phonons or spin–orbit coupling", "program": "our DFT code", "known_error": "In our tests on 44 magnetic insulators of 3d metals, HSE06 missed the measured gap, mostly an edge of absorption, by 0.7 eV on average, and was usually too wide."}, "notes": ["Whether the gap is direct is judged in the zone of the magnetic cell, which is twice as large as the crystal's primitive cell and folds its bands.", "Real 4f levels can lie within the gap, and absorb light below it.", "Excitations within a partly filled d shell can absorb light far below this gap.", "The remaining notes are on the crystal's structure and ground state.", "Ho is calculated as trivalent, with its 4f electrons held in the core, so their moment and levels are left out. Its PAW file is pslibrary's, regenerated with an added f projector that was set by agreement with VASP.", "r²SCAN+U can choose the wrong magnetic order, or give one to a crystal that really has none."], "structure": {"cell": {"a": 3.756, "b": 5.73, "c": 11.287}, "sites": [["Ba", "2a", 0, 0, 0], ["Ho", "4j", 0.5, 0, 0.297], ["Ni", "2c", 0.5, 0.5, 0], ["O", "2d", 0.5, 0, 0.5], ["O", "8l", 0, 0.2398, 0.3497]], "relaxed_in": "r²SCAN+U (U = 2.4 eV on Ni)", "starting_structure": "a measured one from the Crystallography Open Database"}, "values": {"band_gap_eV": 3.65, "gap_type": "indirect", "least_direct_gap_eV": 3.88, "sizes_of_the_largest_moments_within_atomic_spheres_μB": {"Ni": 1.62}}, "ground_state": {"method": "r²SCAN+U", "program": "our DFT code", "energy_above_hull_meV_per_atom": 9, "band_gap_eV": 2.71, "magnetic_order_without_4f_moments": "antiferromagnetic"}, "run_times": {"this_property": ["Our DFT code, HSE06 single point with band energies (18 atoms, 30 k-points, bands at 4 k-points, spin-polarised): 4.2 min on 16 vCPUs (AMD EPYC)."]}}